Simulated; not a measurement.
{"formula": "Ba3Pt7Cu2", "space_group": "R-3m", "property": "relaxed structure and formation energy", "method": {"name": "r²SCAN", "program": "our DFT code", "known_error": "On alloys and other crystals with few anions or none in our tests, it missed measured formation enthalpies by 0.05 eV per atom and volumes by 1.5% on average. Its competing phases and elements may have used any of our builds. Put on one zero, their energies agreed within 0.13 meV per atom in nine of ten, but about one magnetic run in fifty ended in another state."}, "notes": ["A learned potential took the relaxation's first steps, and DFT finished it. No distortion of lower symmetry was looked for, except any that an order of spins or orbitals brings, so the crystal may be unstable against one.", "The values with spin–orbit coupling rest on a further run, with no atom moved. All the others leave it out. In our tests on six compounds, our DFT code and VASP differed by 0.01 eV per atom on average in the coupling's effect on the formation energy.", "The hull is built from a list of measured and predicted phases of these elements, in the same method. Most of those were relaxed by a learned potential and then loosely by DFT, which in a few left the potential's cell as it was.", "In our tests the cohesive energies of 22 transition metals missed by 0.4 eV per atom on average, and a compound carries its elements' errors in proportion.", "The states at the Fermi level are averaged over about 0.1 eV.", "A label such as Ba1 counts that element's sites, in the structure's order.", "The formation energy is relative to bcc Ba, fcc Pt and fcc Cu.", "Our list of phases has no other structure of this formula, so none was compared."], "values": {"formation_energy_eV_per_atom": -0.705, "energy_above_hull_meV_per_atom": 9, "cohesive_energy_eV_per_atom": 5.18, "band_gap_eV": 0.0, "states_at_fermi_level_per_eV_per_atom": 0.38, "unenhanced_sommerfeld_coefficient_mJ_per_K2_per_mol_of_atoms": 0.9, "density_g_per_cm3": 13.39, "volume_Å3_per_atom": 19.69, "magnetic_order": "none", "formation_energy_with_spin_orbit_eV_per_atom": -0.667, "band_gap_with_spin_orbit_eV": 0.0, "states_at_fermi_level_with_spin_orbit_per_eV_per_atom": 0.41, "dimensions_of_bonding": 3, "is_polar": false, "nearest_neighbours_Å": {"Pt–Cu": 2.59, "Pt–Pt": 2.79, "Ba–Cu": 3.22, "Ba–Pt": 3.24}, "neighbours": {"Ba1": "6 Cu at 3.22 Å, 12 Pt at 3.46 Å and 2 Ba at 3.70 Å", "Ba2": "12 Pt (6 at 3.24, 3 at 3.29 and 3 at 3.43 Å) and 4 Ba (3 at 3.50 and 1 at 3.70 Å)", "Pt1": "6 Pt at 2.84 Å and 6 Ba at 3.29 Å [icosahedron]", "Pt2": "2 Cu at 2.59 and 2.62 Å, 5 Pt (4 at 2.79 and 1 at 2.84 Å) and 5 Ba (2 at 3.24, 1 at 3.43 and 2 at 3.46 Å) [icosahedron]", "Cu": "6 Pt (3 at 2.59 and 3 at 2.62 Å), 3 Ba at 3.22 Å and 3 Cu at 3.22 Å"}, "lowest_mixture_of_other_formulas": [{"formula": "BaPt2", "space_group": "Fd-3m", "share_of_atoms": 0.5, "formation_energy_eV_per_atom": -0.863, "structure_is_from": "the Materials Project"}, {"formula": "BaPt3Cu2", "space_group": "P6/mmm", "share_of_atoms": 0.5, "formation_energy_eV_per_atom": -0.564, "structure_is_from": "Alexandria"}], "energy_above_that_mixture_meV_per_atom": 9}, "structure": {"cell": {"a": 5.578, "c": 26.3}, "sites": [["Ba", "3a", 0, 0, 0], ["Ba", "6c", 0, 0, 0.1405], ["Pt", "3b", 0, 0, 0.5], ["Pt", "18h", 0.1668, 0.8332, 0.4112], ["Cu", "6c", 0, 0, 0.3328]], "relaxed_in": "r²SCAN", "before_relaxation": {"source": "a calculated one from the Alexandria database", "space_group": "R-3m", "cell": {"a": 5.645, "c": 26.546}, "sites": [["Ba", "3a", 0, 0, 0], ["Ba", "6c", 0, 0, 0.1406], ["Pt", "3b", 0, 0, 0.5], ["Pt", "18h", 0.1666, 0.8334, 0.4115], ["Cu", "6c", 0, 0, 0.3327]]}}, "notes_on_the_results": {"notes": ["The relaxed crystal is itself among the listed phases, one from Alexandria.", "No lower state came from starting with parallel spins."]}, "run_times": {"relaxation_and_ground_state": ["The learned potential PET-MAD, first guess at the structure, which DFT may not use (12 atoms): 10 s on 4 vCPUs (Intel Xeon).", "Our DFT code, r²SCAN single point, 5 runs (12 atoms): from 12 s (49 k-points, spin-polarised) to 21 s (196 k-points, spin-polarised, light settings) on 4 vCPUs (AMD EPYC), summing to 85 s.", "Our DFT code, r²SCAN relaxation (12 atoms, 196 k-points, 4 steps): 10 s on 16 vCPUs (AMD EPYC).", "Our DFT code, r²SCAN single point with band energies (12 atoms, 196 k-points, bands at 98 k-points): 15 s on 16 vCPUs (AMD EPYC).", "Our DFT code, r²SCAN single point with density of states (12 atoms, 108 k-points, 864-point k-mesh for the density of states): 13 s on 16 vCPUs (AMD EPYC).", "Our DFT code, r²SCAN+SOC single point with density of states (12 atoms, 108 k-points, 864-point k-mesh for the density of states): 29 s on 16 vCPUs (AMD EPYC).", "Together these used 24 vCPU-minutes."]}}